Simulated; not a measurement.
{"series": "Ions by the loss of iPr from Se(iPr)X, in the gas", "what_changes": "the ligand X", "about": "These values are gathered from the members' own records, and the series may have further members that aren't given here. A pair of members is compared in the methods that have both. The methods disagree on it if two put it in opposite orders, each by more than any stated margin, and it's otherwise too close to tell if one is within that margin. Signs are counted likewise. A percentage is null where the mean size is within the margin. Agreement between methods doesn't show that they're right.", "quantities": [{"quantity": "the threshold at 0 K of dissociative attachment, with the electron on what is lost, in eV", "methods_and_checks": ["A threshold is the least energy that an electron has to bring for the parts at rest, with no barrier or resonance calculated, and a negative one means that the step gives out energy. Single points in PySCF, in a triple-zeta basis with diffuse functions (quadruple zeta for CCSD(T)), on ωB97X-D3(BJ) structures, with a shared spin–orbit shift and, unless the value is vertical, zero-point energy. A member may never have been made. Each ion has the lowest form that any start reached. Other isomers weren't searched for, and may lie lower. Thresholds of attachment aren't checked against measurements."], "members": [{"member": "e⁻ + SeH(iPr) → SeH + iPr⁻ (X = H)", "ωB97M-V": 2.81, "PBE0-D3(BJ)": 2.9, "r²SCAN-D4": 2.78, "B2GP-PLYP-D3(BJ)": 2.87, "CCSD(T)": 2.81}, {"member": "e⁻ + SeMe(iPr) → SeMe + iPr⁻ (X = Me)", "ωB97M-V": 2.76, "PBE0-D3(BJ)": 2.83, "r²SCAN-D4": 2.71, "B2GP-PLYP-D3(BJ)": 2.81, "CCSD(T)": 2.79}, {"member": "e⁻ + Se(iPr)2 → Se(iPr) + iPr⁻ (X = iPr, isopropyl)", "ωB97M-V": 2.8, "PBE0-D3(BJ)": 2.86, "r²SCAN-D4": 2.74, "B2GP-PLYP-D3(BJ)": 2.85, "CCSD(T)": 2.83}, {"member": "e⁻ + Se(iPr)Cl → SeCl + iPr⁻ (X = Cl)", "ωB97M-V": 2.81, "PBE0-D3(BJ)": 2.88, "r²SCAN-D4": 2.74, "B2GP-PLYP-D3(BJ)": 2.87, "CCSD(T)": 2.82}], "agreement": {"margin": 0.05, "all methods": {"on_each_member's_sign": {"agree": 4, "disagree": 0}, "on_each_pair's_order": {"agree": 0, "disagree": 0, "too_close_to_tell": 6}}, "PBE0-D3(BJ) against ωB97M-V": {"on_each_member's_sign": {"agree": 4, "disagree": 0}, "on_each_pair's_order": {"agree": 0, "disagree": 0, "too_close_to_tell": 6}, "mean_difference": 0.0725, "mean_absolute_difference_as_percent_of_the_mean_size": 2.6, "mean_absolute_difference_in_changes_between_members_as_percent_of_their_mean_size": null}, "r²SCAN-D4 against ωB97M-V": {"on_each_member's_sign": {"agree": 4, "disagree": 0}, "on_each_pair's_order": {"agree": 0, "disagree": 0, "too_close_to_tell": 6}, "mean_difference": -0.0525, "mean_absolute_difference_as_percent_of_the_mean_size": 1.9, "mean_absolute_difference_in_changes_between_members_as_percent_of_their_mean_size": null}, "B2GP-PLYP-D3(BJ) against ωB97M-V": {"on_each_member's_sign": {"agree": 4, "disagree": 0}, "on_each_pair's_order": {"agree": 0, "disagree": 0, "too_close_to_tell": 6}, "mean_difference": 0.055, "mean_absolute_difference_as_percent_of_the_mean_size": 2.0, "mean_absolute_difference_in_changes_between_members_as_percent_of_their_mean_size": null}, "CCSD(T) against ωB97M-V": {"on_each_member's_sign": {"agree": 4, "disagree": 0}, "on_each_pair's_order": {"agree": 0, "disagree": 0, "too_close_to_tell": 6}, "mean_difference": 0.0175, "mean_absolute_difference_as_percent_of_the_mean_size": 0.6, "mean_absolute_difference_in_changes_between_members_as_percent_of_their_mean_size": null}}}, {"quantity": "the threshold at 0 K of dissociative ionisation, in eV", "methods_and_checks": ["A threshold is the least energy that an electron has to bring for the parts at rest, with no barrier or resonance calculated, and a negative one means that the step gives out energy. Single points in PySCF, in a triple-zeta basis with diffuse functions (quadruple zeta for CCSD(T)), on ωB97X-D3(BJ) structures, with a shared spin–orbit shift and, unless the value is vertical, zero-point energy. A member may never have been made. Each ion has the lowest form that any start reached. Other isomers weren't searched for, and may lie lower. The check that follows covers only the members that are marked as within it. On 16 measured thresholds of dissociative ionisation (of halomethanes, three hydrides and three carbonyls), ωB97M-V is off by a mean of 0.25 eV (2.1%), which passes the limit of 3% that was set beforehand, as do its trends."], "members": [{"member": "e⁻ + SeH(iPr) → SeH⁺ + iPr + 2 e⁻ (X = H)", "ωB97M-V": 12.29, "PBE0-D3(BJ)": 12.28, "r²SCAN-D4": 12.17, "B2GP-PLYP-D3(BJ)": 12.24, "CCSD(T)": 12.34}, {"member": "e⁻ + SeMe(iPr) → SeMe⁺ + iPr + 2 e⁻ (X = Me)", "ωB97M-V": 11.31, "PBE0-D3(BJ)": 11.23, "r²SCAN-D4": 11.09, "B2GP-PLYP-D3(BJ)": 11.28, "CCSD(T)": 11.42}, {"member": "e⁻ + Se(iPr)2 → Se(iPr)⁺ + iPr + 2 e⁻ (X = iPr, isopropyl)", "ωB97M-V": 11.04, "PBE0-D3(BJ)": 10.91, "r²SCAN-D4": 10.78, "B2GP-PLYP-D3(BJ)": 10.99, "CCSD(T)": 11.16}, {"member": "e⁻ + Se(iPr)Cl → SeCl⁺ + iPr + 2 e⁻ (X = Cl)", "ωB97M-V": 11.85, "PBE0-D3(BJ)": 11.75, "r²SCAN-D4": 11.56, "B2GP-PLYP-D3(BJ)": 11.8, "CCSD(T)": 11.93}], "agreement": {"margin": 0.05, "all methods": {"on_each_member's_sign": {"agree": 4, "disagree": 0}, "on_each_pair's_order": {"agree": 6, "disagree": 0}}, "PBE0-D3(BJ) against ωB97M-V": {"on_each_member's_sign": {"agree": 4, "disagree": 0}, "on_each_pair's_order": {"agree": 6, "disagree": 0}, "mean_difference": -0.08, "mean_absolute_difference_as_percent_of_the_mean_size": 0.7, "mean_absolute_difference_in_changes_between_members_as_percent_of_their_mean_size": 8.9}, "r²SCAN-D4 against ωB97M-V": {"on_each_member's_sign": {"agree": 4, "disagree": 0}, "on_each_pair's_order": {"agree": 6, "disagree": 0}, "mean_difference": -0.222, "mean_absolute_difference_as_percent_of_the_mean_size": 1.9, "mean_absolute_difference_in_changes_between_members_as_percent_of_their_mean_size": 12.8}, "B2GP-PLYP-D3(BJ) against ωB97M-V": {"on_each_member's_sign": {"agree": 4, "disagree": 0}, "on_each_pair's_order": {"agree": 6, "disagree": 0}, "mean_difference": -0.045, "mean_absolute_difference_as_percent_of_the_mean_size": 0.4, "mean_absolute_difference_in_changes_between_members_as_percent_of_their_mean_size": 1.4}, "CCSD(T) against ωB97M-V": {"on_each_member's_sign": {"agree": 4, "disagree": 0}, "on_each_pair's_order": {"agree": 6, "disagree": 0}, "mean_difference": 0.09, "mean_absolute_difference_as_percent_of_the_mean_size": 0.8, "mean_absolute_difference_in_changes_between_members_as_percent_of_their_mean_size": 5.6}}}, {"quantity": "the threshold at 0 K of dissociative attachment, with the electron on what remains, in eV", "methods_and_checks": ["A threshold is the least energy that an electron has to bring for the parts at rest, with no barrier or resonance calculated, and a negative one means that the step gives out energy. Single points in PySCF, in a triple-zeta basis with diffuse functions (quadruple zeta for CCSD(T)), on ωB97X-D3(BJ) structures, with a shared spin–orbit shift and, unless the value is vertical, zero-point energy. A member may never have been made. Each ion has the lowest form that any start reached. Other isomers weren't searched for, and may lie lower. Thresholds of attachment aren't checked against measurements."], "members": [{"member": "e⁻ + SeH(iPr) → SeH⁻ + iPr (X = H)", "ωB97M-V": 0.44, "PBE0-D3(BJ)": 0.41, "r²SCAN-D4": 0.24, "B2GP-PLYP-D3(BJ)": 0.46, "CCSD(T)": 0.46}, {"member": "e⁻ + SeMe(iPr) → SeMe⁻ + iPr (X = Me)", "ωB97M-V": 0.81, "PBE0-D3(BJ)": 0.79, "r²SCAN-D4": 0.63, "B2GP-PLYP-D3(BJ)": 0.81, "CCSD(T)": 0.84}, {"member": "e⁻ + Se(iPr)2 → Se(iPr)⁻ + iPr (X = iPr, isopropyl)", "ωB97M-V": 0.69, "PBE0-D3(BJ)": 0.67, "r²SCAN-D4": 0.49, "B2GP-PLYP-D3(BJ)": 0.69, "CCSD(T)": 0.71}, {"member": "e⁻ + Se(iPr)Cl → SeCl⁻ + iPr (X = Cl)", "ωB97M-V": 0.13, "PBE0-D3(BJ)": 0.13, "r²SCAN-D4": -0.01, "B2GP-PLYP-D3(BJ)": 0.15, "CCSD(T)": 0.16}], "agreement": {"margin": 0.05, "all methods": {"on_each_member's_sign": {"agree": 3, "disagree": 0, "too_close_to_tell": 1}, "on_each_pair's_order": {"agree": 6, "disagree": 0}}, "PBE0-D3(BJ) against ωB97M-V": {"on_each_member's_sign": {"agree": 4, "disagree": 0}, "on_each_pair's_order": {"agree": 6, "disagree": 0}, "mean_difference": -0.0175, "mean_absolute_difference_as_percent_of_the_mean_size": 3.4, "mean_absolute_difference_in_changes_between_members_as_percent_of_their_mean_size": 3.9}, "r²SCAN-D4 against ωB97M-V": {"on_each_member's_sign": {"agree": 3, "disagree": 0, "too_close_to_tell": 1}, "on_each_pair's_order": {"agree": 6, "disagree": 0}, "mean_difference": -0.18, "mean_absolute_difference_as_percent_of_the_mean_size": 34.8, "mean_absolute_difference_in_changes_between_members_as_percent_of_their_mean_size": 8.7}, "B2GP-PLYP-D3(BJ) against ωB97M-V": {"on_each_member's_sign": {"agree": 4, "disagree": 0}, "on_each_pair's_order": {"agree": 6, "disagree": 0}, "mean_difference": 0.01, "mean_absolute_difference_as_percent_of_the_mean_size": 1.9, "mean_absolute_difference_in_changes_between_members_as_percent_of_their_mean_size": 3.5}, "CCSD(T) against ωB97M-V": {"on_each_member's_sign": {"agree": 4, "disagree": 0}, "on_each_pair's_order": {"agree": 6, "disagree": 0}, "mean_difference": 0.025, "mean_absolute_difference_as_percent_of_the_mean_size": 4.8, "mean_absolute_difference_in_changes_between_members_as_percent_of_their_mean_size": 1.7}}}]}